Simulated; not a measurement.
{"formula": "Na2S", "space_group": "Fm-3m", "property": "relaxed structure and ground state", "method": {"name": "revPBE", "program": "dft", "in_general": "The crystal is relaxed with density functional theory in a plane-wave PAW code, using revPBE, a GGA functional, with spin. DFT starts from a learned potential's guess (PET-MAD or PET-OMat) where that lies near the starting structure, and from the starting structure too where the guess goes far. A few collinear magnetic orders are tried wherever a moment survives, and the relaxation keeps the starting symmetry unless such an order lowers it. All this is at 0 K, for perfectly ordered crystals, without zero-point energy, spin–orbit coupling, a Hubbard U or long-range dispersion forces."}, "values": {"volume_Å3_per_atom": 24.66, "density_g_per_cm3": 1.75, "formation_energy_eV_per_atom": -1.049, "band_gap_eV": 2.5, "least_direct_gap_eV": 2.5, "magnetic_order": "none"}, "structure": {"cell": {"a": 6.664}, "sites": [["Na", "8c", 0.25, 0.25, 0.25], ["S", "4a", 0, 0, 0]], "relaxed_in": "revPBE", "starting_structure": "a measured one from the Crystallography Open Database", "before_relaxation": {"space_group": "Fm-3m", "cell": {"a": 6.547}, "sites": [["Na", "8c", 0.25, 0.25, 0.25], ["S", "4a", 0, 0, 0]]}}, "measured": ["Measured at an unlisted temperature: a = 6.547 Å (Bonneau et al., Inorganic Chemistry 31, 2127, 1992; COD 4344366). The relaxed volume is 5.5% larger."], "notes_on_the_results": {"notes": ["Relaxed Na₂S: space group Fm-3m, 3 atoms in the primitive cell, 24.66 Å³ per atom, 1.75 g/cm³", "Neighbours: Na has 4 S at 2.89 Å [NaS₄ tetrahedron]. S has 8 Na at 2.89 Å [SNa₈ cube]. The shortest Na–Na distance is 3.33 Å.", "Formation energy: −1.049 eV per atom, from bcc Na (space group Im-3m) and orthorhombic S₈ (space group Fddd).", "Magnetism: no moments survive from a start with parallel spins.", "Band gap (revPBE): 2.50 eV, direct, at Γ."]}, "run_times": {"this_calculation": ["revPBE single point, 2 runs (3 atoms): 1 s (5×5×5 k-mesh, spin-polarised) and 1 s (8×8×8 k-mesh) on 4 vCPUs (AMD EPYC).", "revPBE relaxation (3 atoms, 5×5×5 k-mesh, 5 steps): 2 s on 4 vCPUs (AMD EPYC).", "revPBE single point with band energies, 2 runs (3 atoms, 5×5×5 k-mesh): 1 s (bands at 47 k-points) and 1 s (bands at 9 k-points) on 4 vCPUs.", "Together these used 24 vCPU-seconds."]}}